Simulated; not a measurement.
{"formula": "NiRhO4", "space_group": "P2/m", "property": "orbital make-up of the electronic states", "method": {"name": "r²SCAN+U (U = 2.4 eV on Ni), with Löwdin's projections of the states", "program": "our DFT code", "known_error": "In our tests on eleven compounds of Cr to Ni, VASP's U, which acts on other orbitals than our DFT code's, gave the d states 1 to 9 points more of the valence edge, in one made the lowest empty state another band's, and moved the d states' centre up by up to 0.4 eV and the anion's p down by up to 0.6 in the five where those were compared, while another choice of orbitals often changes a share by 10 to 60% of itself."}, "notes": ["Our DFT code projects the states on free atoms' orbitals, made orthogonal by Löwdin's method, and our own script averages over energy, so counts and shares are approximate.", "A shell's centre is the mean energy of the middle 80% of its filled states, over all its element's atoms, and its marks are the means around their 10% and 90% points. Its count includes its share of the bonds, so a formally empty shell has one too.", "What a shell has below the lowest energy that is counted, as in the 2s bands of N, O and F, is left out, so its count can be short.", "Energies are from the Fermi level, and states are counted down to −12 eV. A shell may have gaps between its marks, so its centre is a mean and needn't be a level. Weight in a distant band can pull a mark far out, and the centre too.", "The U lowers the filled states of the shell that it acts on and raises the empty ones, so these figures depend on its size.", "Densities of states are of both spins, and are converged to about 5%, except beside narrow peaks and in dips. Those at the Fermi level are averaged over about 0.1 eV, so beside a steep edge they take in its tail.", "The rest of the states lies in shells that aren't named, such as most elements' outer s, or in no orbital, as between the atoms. Most metals' empty p shells aren't projected on, so their neighbours' counts and shares take in part of that weight.", "The remaining notes are on the crystal's structure and ground state.", "r²SCAN+U can choose the wrong magnetic order, or give one to a crystal that really has none."], "caution": "The crystal's structure or ground state is in some doubt; see the notes after the results.", "structure": {"cell": {"a": 4.331, "b": 3.024, "c": 4.473, "beta": 90.46}, "sites": [["Ni", "1a", 0, 0, 0], ["Rh", "1h", 0.5, 0.5, 0.5], ["O", "2m", 0.2788, 0, 0.6755], ["O", "2n", 0.2169, 0.5, 0.176]], "relaxed_in": "r²SCAN+U (U = 2.4 eV on Ni)", "starting_structure": "a calculated one from the Open Quantum Materials Database"}, "values": {"filled_shells": {"Ni 3d": {"electrons_per_atom": 8.0, "centre_eV": -3.65, "lower_mark_eV": -6.2, "upper_mark_eV": -1.5}, "Rh 4d": {"electrons_per_atom": 6.7, "centre_eV": -3.97, "lower_mark_eV": -7.0, "upper_mark_eV": -0.7}, "O 2p": {"electrons_per_atom": 4.8, "centre_eV": -3.7, "lower_mark_eV": -6.8, "upper_mark_eV": -0.8}}, "states_at_the_fermi_level_per_eV_per_atom": 0.45, "mean_states_per_eV_per_atom_in_ranges_from_the_fermi_level": {"−1.5 to 0 eV": 0.72, "−0.3 to 0 eV": 0.57, "0 to 0.3 eV": 0.36, "0 to 1.5 eV": 0.33}, "shares_at_the_fermi_level_percent": {"O 2p": 58, "Rh 4d": 27, "Ni 3d": 12, "the rest": 3}, "states_at_the_fermi_level_per_eV_per_atom_of_its_element": {"Ni 3d": 0.34, "Rh 4d": 0.73, "O 2p": 0.39}}, "ground_state": {"method": "r²SCAN+U", "program": "our DFT code", "energy_above_hull_meV_per_atom": 91, "magnetic_order": "ferrimagnetic"}, "notes_on_the_results": {"notes": ["Within 1.5 eV of the Fermi level the density of states, per eV and atom and averaged over about 0.1 eV, is highest (1.03) at the lower end of that range. Within 1.5 eV of the Fermi level it is lowest (0.096) at +1.40 eV.", "The remaining notes are on the crystal's structure and ground state.", "The electrons with a U may settle in several states, and this is the lowest that a search found in this cell.", "The crystal comes out as a metal with its U, which suits insulators: a U favours moments, and an order of charges or orbitals that would open a gap can be missed.", "The ground state leaves out spin–orbit coupling, which is strong on Rh, and can change or remove the moments, and with them the order and any gap."]}, "run_times": {"this_property": ["Our DFT code, r²SCAN+U single point with density of states (6 atoms, 768 k-points, 4,950-point k-mesh for the density of states, spin-polarised): 98 s on 16 vCPUs (Intel Xeon)."]}}